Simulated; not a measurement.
{"formula": "Ca5Cu6O12", "space_group": "P2/c", "property": "refractive index and optical absorption", "method": {"name": "r²SCAN by independent particles, moved to HSE06's gap, without excitons, local fields, phonons or spin–orbit coupling", "program": "dft"}, "notes": ["HSE06 can hold up moments and open a false gap in a compound of more than divalent copper that is really a metal.", "The remaining notes are on the crystal's structure and ground state.", "r²SCAN can choose the wrong magnetic order, or give one to a crystal that really has none."], "caution": "Some of these results are doubtful; see the notes after them.", "values": {"refractive_index_at_589_nm": null, "onset_of_direct_absorption_at_1_per_μm_eV": null}, "structure": {"cell": {"a": 5.436, "b": 6.353, "c": 16.8, "beta": 104.79}, "sites": [["Ca", "2e", 0, 0.2598, 0.25], ["Ca", "4g", 0.005, 0.2505, 0.452], ["Ca", "4g", 0.0122, 0.2444, 0.8545], ["Cu", "2b", 0.5, 0.5, 0], ["Cu", "2f", 0.5, 0.0177, 0.25], ["Cu", "4g", 0.4931, 0.0124, 0.082], ["Cu", "4g", 0.4941, 0.4831, 0.6656], ["O", "4g", 0.2486, 0.4408, 0.5649], ["O", "4g", 0.2512, 0.0612, 0.977], ["O", "4g", 0.2527, 0.0493, 0.1526], ["O", "4g", 0.2636, 0.4568, 0.3928], ["O", "4g", 0.2641, 0.4699, 0.7322], ["O", "4g", 0.2702, 0.0042, 0.8116]], "relaxed_in": "r²SCAN", "starting_structure": "a calculated one from the Materials Project"}, "ground_state": {"method": "r²SCAN", "program": "dft", "energy_above_hull_meV_per_atom": 14, "magnetic_order": "antiferromagnetic"}, "notes_on_the_results": {"notes": ["The DFT code lacked the memory to interpolate this spectrum, and summed it over its coarse mesh of k-points alone, so its values can be far off.", "The DFT code lacked the memory to interpolate between k-points, and summed over this coarse mesh's own, so these values can be far off. So none of the figures in these notes is given as a value.", "Optical spectrum by independent particles, in the DFT code with r²SCAN, without excitons, local fields, phonons or spin–orbit coupling. Every transition is moved up by 0.70 eV, which makes the least direct gap 0.89 eV, as in HSE06. That is also its band gap, to within 0.02 eV.", "The transition across r²SCAN's least direct gap is weak: its Kane energy 2|p|²/m is 0.06 eV, as a mean over polarisations. The first one at that point whose mean Kane energy is 1 eV or more lies 2.96 eV higher. But absorption is strong just above that gap, from transitions at other k-points, so this one doesn't describe the edge, which is given no Kane energy.", "Averaged over polarisations, absorption reaches 1 per μm (10⁴ cm⁻¹) at 0.89 eV, which is 0.02 eV above the band gap of 0.87 eV, and 10 per μm at 0.89 eV. At 589 nm (2.10 eV) it is 3.8 per μm.", "Some polarisation reaches 1 per μm at 0.89 eV, and at 1.16 eV all of them do, a spread of 0.27 eV. The first polarisation lies along c and the last nearly perpendicular to the ab plane, 18° apart. In between, the strongest absorption falls back to 1.2 per μm, at 1.12 eV.", "Up to 8 eV, the mean ε₂ has peaks of 5.8 at 1.5 eV and 4.3 at 4.3 eV.", "With the ions held, the mean permittivity is 7.20 in the static limit, for a long-wave index of 2.68 and a birefringence of 1.552. At 589 nm the mean refractive index is 1.88 (1.71 at 13° from c, 1.91 along b and 2.03 at 27° from a), with a birefringence of 0.316. That photon's energy lies above the direct gap, so the index there is the real part of a complex one, and can change fast with the wavelength. The mean index rises by 0.3678 from 656 to 486 nm, for an Abbe number of 2.5, which doesn't count, since the crystal absorbs at or near those wavelengths.", "Sunlight (AM1.5G) offers 52.1 mA/cm² above the band gap of 0.87 eV, of which a film 500 nm thick on a mirror, with no reflection at its front, absorbs 51.0. With only the radiative loss of a perfect absorber with that gap, the film's efficiency would be 27.5%.", "The shift exceeds the gap that it corrects, so the strength of the absorption near the edge is uncertain. In a magnet one shift for all transitions is crude, and those within an ion's own shell, which colour many such crystals, are missing.", "The remaining notes are on the crystal's structure and ground state.", "Without a U, the gap in r²SCAN of a compound with moments on an open d shell can be several times too narrow."], "on_the_method": {"known_error": "Our tests don't cover a spectrum that fails its checks."}}, "run_times": {"this_property": ["HSE06 single point with band energies, 3 runs (92 atoms, 4 k-points, spin-polarised): from 25 min (bands at 1 k-point) to 65 min (bands at 5 k-points) on 32 vCPUs (Intel Xeon), summing to 2.0 h.", "PBEsol+U single point, 2 runs (92 atoms, 4 k-points, spin-polarised): 44 to 67 s each on 16 vCPUs (AMD EPYC).", "PBEsol+U search for the lowest filling of the orbitals (92 atoms, 4 k-points, spin-polarised, light settings): 6.7 min on 16 vCPUs (AMD EPYC).", "r²SCAN single point with independent-particle optics, 2 runs (92 atoms, 96 k-points, spin-polarised): 6.9 min (1 k-point for the optics, 203 empty bands) and 23 min (350 empty bands) on 32 vCPUs (AMD EPYC).", "Together these used 82 vCPU-hours."]}}